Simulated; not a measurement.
{"formula": "Sc4AgAl3", "space_group": "P4/mmm", "property": "electric field gradients and quadrupole couplings", "method": {"name": "r²SCAN", "program": "dft", "known_error": "In our tests on 74 crystals, 83 quadrupole couplings of various elements lay typically 10% from the measured ones, and within 25% four times in five, though small ones can be far off."}, "notes": ["The gradients are for atoms at rest. Vzz is the tensor's principal value of largest size. A coupling is the size of eQVzz/h, for the isotope's tabulated quadrupole moment Q (Stone, IAEA, INDC(NDS)-0833, 2021). A site's number counts its element's sites in the structure's order."], "caution": "Some of these results are doubtful; see the notes after them.", "values": {"sites": {"Sc1": {"Vzz_1e21_V_per_m2": -0.16, "asymmetry": 0.0, "isotope": "45Sc", "quadrupole_coupling_size_MHz": 0.869, "highest_NQR_line_MHz": 0.186}, "Sc2": {"Vzz_1e21_V_per_m2": -0.07, "asymmetry": 0.0, "isotope": "45Sc", "quadrupole_coupling_size_MHz": 0.382, "highest_NQR_line_MHz": 0.082}, "Ag": {"Vzz_1e21_V_per_m2": -1.26, "asymmetry": 0.0}, "Al1": {"Vzz_1e21_V_per_m2": 0.11, "asymmetry": 0.0, "Vzz_axis": "along c", "isotope": "27Al", "quadrupole_coupling_size_MHz": 0.373, "highest_NQR_line_MHz": 0.112}, "Al2": {"Vzz_1e21_V_per_m2": -0.37, "asymmetry": 0.0, "Vzz_axis": "along c", "isotope": "27Al", "quadrupole_coupling_size_MHz": 1.33, "highest_NQR_line_MHz": 0.398}}}, "structure": {"cell": {"a": 3.393, "c": 13.516}, "sites": [["Sc", "2g", 0, 0, 0.127], ["Sc", "2g", 0, 0, 0.3769], ["Ag", "1c", 0.5, 0.5, 0], ["Al", "1d", 0.5, 0.5, 0.5], ["Al", "2h", 0.5, 0.5, 0.2528]], "relaxed_in": "r²SCAN", "starting_structure": "a guess, made by putting other elements into a known structure and scaling its cell"}, "ground_state": {"method": "r²SCAN", "program": "dft", "energy_above_hull_meV_per_atom": 10, "magnetic_order": "none"}, "notes_on_the_results": {"notes": ["By Löwdin's projections, Al1's p orbital along the axis of Vzz holds 0.83 electrons, and the two across it 0.84 each on average; Al2's p orbital along the axis of Vzz holds 0.92 electrons, and the two across it 0.84 each on average. These counts move charge from anions to cations, so they compare only between sites with like neighbours, and to about 0.03 electron. In our tests an imbalance of under 0.2 electron followed the gradient poorly.", "At Sc1, Sc2 and Ag, a coarser mesh of k-points may change the gradient by up to a quarter, or by 0.04 × 10²¹ V/m² where it is small."]}, "run_times": {"this_property": ["r²SCAN single point with electric field gradients (8 atoms, 2,592 k-points): 10 s on 16 vCPUs (AMD EPYC).", "r²SCAN single point with electric field gradients (8 atoms, 1,176 k-points): 33 s on 4 vCPUs (Intel Xeon).", "r²SCAN single point (8 atoms, 576 k-points): 24 s on 4 vCPUs (Intel Xeon).", "Together these used 6.5 vCPU-minutes."]}}